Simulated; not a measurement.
{"formula": "BaSnO3", "space_group": "Pm-3m", "property": "point defect", "of": {"defect": "La on Ba's site"}, "method": {"name": "HSE06 supercell at one k-point, with the atoms relaxed from where r²SCAN left them after a search in PBEsol, and corrected for its size, with r²SCAN's changes of energy in a larger supercell of 130 atoms", "program": "VASP 6.6.1, with our DFT code for the band gap and the permittivities, and pydefect 0.10.1 for the correction", "known_error": "Twenty donors' levels were 0.13 eV from measured ones on average, but the eight deeper than 0.1 eV were 0.3 off and the worst 1.2; those tests had no larger supercell and no relaxation in the hybrid."}, "notes": ["Charges from +1 to −1 were calculated, in a supercell of 60 atoms whose images lie 10.1 Å apart. There, at one mean-value k-point, away from Γ, VASP relaxed eight defect structures with PBEsol, and then, with r²SCAN, the best at each charge that the defect held. A relaxation stops, often at its first step in the second functional, once it is predicted to gain under 4 meV more in the first or 8 meV in the second, and that gain is counted. One that runs out of steps may have up to 50 meV left. The size correction (after Kumagai and Oba) uses a static permittivity of 18.3.", "Only the nearest neighbours are listed, so longer bonds may be left out.", "The remaining notes are on the crystal's structure and ground state.", "The gap of an oxide of Zn, Cd, In or tetravalent Sn in r²SCAN is often half the real one."], "caution": "Some of these results are doubtful; see the notes after them.", "values": {"host_band_gap_eV": 2.51, "stable_charges": [1, 0], "further_charges_may_be_stable": true, "transition_levels": [{"charges": "+1/0", "above_valence_band_eV": 2.51, "below_conduction_band_eV": 0.0, "kind": "shallow donor"}]}, "structure": {"cell": {"a": 4.131}, "sites": [["Ba", "1a", 0, 0, 0], ["Sn", "1b", 0.5, 0.5, 0.5], ["O", "3c", 0, 0.5, 0.5]], "relaxed_in": "r²SCAN", "starting_structure": "a measured one from the Crystallography Open Database"}, "ground_state": {"method": "r²SCAN", "program": "our DFT code", "energy_above_hull_meV_per_atom": 0, "magnetic_order": "none"}, "notes_on_the_results": {"notes": ["VASP then relaxed the perfect cell and two of the defect's structures in HSE06, on the same lattice. The perfect cell's atoms hardly moved. The valence-band top is the perfect cell's highest level, moved by r²SCAN's step from its k-point to the true top, and the gap of 2.5 eV is HSE06's by our DFT code. These values leave out spin–orbit coupling, which hardly changes the ground state's gap.", "With r²SCAN, VASP also relaxed the states that are stable or nearly so in a larger supercell, of 130 atoms whose images lie 13.1 Å apart, and corrected them likewise. That changed their energies by +0.01 eV at +1. HSE06 wasn't run in that cell, and its energies at those charges are given the same changes.", "As the Fermi level rises through the gap, the defect's charge goes from +1 to 0. (+1/0) is shallow: no deeper state of its electron was found, and a hydrogen-like model with a calculated band mass of 0.2 free-electron masses binds it by under 0.01 eV. No negative state was found to be stable in the gap.", "Counting from the valence-band top, the study from r²SCAN's energies, in the same gap, has (+1/0) shallow, under 0.01 eV from the conduction-band bottom by a hydrogen-like model.", "At a charge of +1, it has 12 O at 2.77 to 2.85 Å, where Ba had 12 O at 2.92 Å.", "In HSE06 some of the charge is in a band at a charge of 0, so that state is left out.", "The defect's own relaxation in HSE06 gained 0.01 eV at +1.", "Where La has a partly filled d or f shell, its levels are less sure, since its starting structures and spins are r²SCAN's, and a hybrid too can misplace such a shell. At a charge of −1 the extra electrons spread widely from each of the search's usual starting structures that settled in PBEsol, whose conduction band lies too low. So three distorted starting structures were relaxed again at a k-point where that band lies 1.35 eV higher. None gave a settled structure with those electrons localised in the gap. A DX centre isn't ruled out.", "These further numbers aren't settled. A state at a charge of 0 isn't counted, since some of the charge is in a band. If it is counted, then by HSE06's own states, at +1 and 0, (+1/0) lies 1.13 eV inside the conduction band. The energy of so spread an electron depends on the cell. At its one k-point, the perfect crystal's lowest empty level lies 1.33 eV above the conduction-band bottom, and the electron gains up to 0.15 eV by exchange with itself.", "A shallow level's depth isn't the hybrid's own, since the model takes its mass and permittivity from the study in r²SCAN. HSE06 often makes so wide a gap too narrow, by a few tenths of an eV or, in the widest, by over 2 eV, so levels may lie further from one edge or both than is given, and one just inside the true gap may be missed."]}, "run_times": {"this_property": ["Our DFT code, r²SCAN single point (5 atoms, 128 k-points): 4 s on 4 vCPUs (AMD EPYC).", "Our DFT code, HSE06 single point (5 atoms, 128 k-points): 8 s on 16 vCPUs (AMD EPYC).", "Our DFT code, r²SCAN single point with band energies (5 atoms, 256 k-points, bands at 4 k-points): 4 s on 4 vCPUs (AMD EPYC).", "Our DFT code, r²SCAN DFPT Γ-point phonons, permittivity and Born charges with their ground state (5 atoms, 256 k-points, further k-points of its own for the field's response): 19 s on 4 vCPUs (AMD EPYC).", "pydefect, finite-size charge corrections, 9 runs: 2 to 4 s each on 4 vCPUs, summing to 23 s.", "Its runs, timed or not, include those on the perfect crystal, and the semilocal search for the defect's structures."]}}